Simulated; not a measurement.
{"formula": "Sm3InS6", "space_group": "Pnnm", "property": "surface energy and band edges", "of": {"face": "(0 1 0)", "termination": "half a plane of In, with S at 0.33 Å beneath it as cut"}, "method": {"name": "r²SCAN on a slab, with HSE06 for the band edges that are marked so", "program": "our DFT code", "known_error": "In our tests on ten faces, ionisation energies were on average 0.4 eV off in HSE06 and 0.8 in r²SCAN, and up to 1.1 and 1.7 too low (MgO), and seven faces' affinities 0.3 and 0.4 eV off on average, and up to 0.9 and 1.2; the surface energy is untested."}, "notes": ["The band edges are the crystal's own, and leave out the face's states in the gap.", "The cut leaves half of one plane on each side, and a face that ends in a whole plane can have very different values.", "The cut breaks 11.2 In–S (2.46 to 2.73 Å) and 7.4 Sm–S (2.99 Å) bonds per nm², for the two new faces together.", "The band edges leave out the 4f levels of Sm, which may really lie in the gap and set the ionisation energy or the affinity.", "The slab is bare and stoichiometric. A learned potential (PET-OMat) chose its cut and starting positions, from which r²SCAN relaxed it, with its middle held. A reconstruction may have been missed.", "The remaining notes are on the crystal's structure and ground state.", "Sm is calculated as trivalent, with its 4f electrons held in the core, so their moment and levels are left out. Its PAW file is pslibrary's, regenerated with an added f projector that was set by agreement with VASP.", "Sm's empty 4f level may really lie below the conduction band, and narrow the gap.", "The gap in r²SCAN is typically 20 to 30% too narrow, by our tests."], "caution": "Some of these results are doubtful; see the notes after them.", "structure": {"cell": {"a": 13.709, "b": 16.65, "c": 3.918}, "sites": [["Sm", "4g", 0.2482, 0.1059, 0], ["Sm", "4g", 0.311, 0.8538, 0], ["Sm", "4g", 0.4597, 0.2768, 0], ["In", "2a", 0, 0, 0], ["In", "2c", 0, 0.5, 0], ["S", "4g", 0.1114, 0.2528, 0], ["S", "4g", 0.1121, 0.885, 0], ["S", "4g", 0.182, 0.7135, 0], ["S", "4g", 0.1896, 0.4801, 0], ["S", "4g", 0.4054, 0.584, 0], ["S", "4g", 0.4794, 0.1034, 0]], "relaxed_in": "r²SCAN", "starting_structure": "a measured one from the Crystallography Open Database", "slab": {"atoms": 160, "thickness_A": 33.3, "surface_cell": {"a": 7.84, "b": 13.71, "gamma": 90.0}}}, "values": {"surface_energy_J_per_m2": 0.87, "ionisation_energy_eV": 6.44, "electron_affinity_eV": 5.16, "ionisation_energy_hse06_eV": 6.78, "electron_affinity_hse06_eV": 5.03, "gap_at_face_eV": 0.79, "filled_surface_states_above_valence_top_eV": 0.49, "tensile_surface_stress_averaged_over_directions_N_per_m": -0.7, "outer_atoms_move_out_from_slab_middle_A": {"In": {"least": -1.19, "greatest": -0.56}}}, "ground_state": {"method": "r²SCAN", "program": "our DFT code", "energy_above_hull_meV_per_atom": 0, "magnetic_order_without_4f_moments": "none"}, "notes_on_the_results": {"notes": ["Relaxing forms new In–S bonds of 2.86 Å in place of severed ones.", "It moves S atoms by up to 1.5 Å, so the values are of a face that has rearranged, and may no longer end as it was cut.", "Another cut of this face gives 0.94 J/m²."]}, "run_times": {"this_property": ["The learned potential PET-OMat, first guess at the structure, which DFT may not use (40 atoms): 12 s on 4 vCPUs (Intel Xeon).", "The learned potential PET-OMat, screening and relaxations of candidate slabs, 3 runs (at most 128 atoms): from 2.6 min (1 face) to 6.3 min (11 faces) on 16 vCPUs, summing to 12 min.", "Our DFT code, r²SCAN single point, 21 runs: from 16 s (40 atoms, 5 k-points, cell with vacuum) to 4.8 min (80 atoms, 42 k-points, cell with vacuum) on 16 vCPUs, summing to 24 min.", "Our DFT code, r²SCAN single point, 3 runs (40 atoms): from 31 s (18 k-points) to 43 s (64 k-points) on 4 vCPUs, summing to 1.9 min.", "Our DFT code, r²SCAN relaxation in a fixed cell, 6 runs (cell with vacuum): from 27 s (40 atoms, 5 k-points, 5 steps) to 3.7 min (160 atoms, 6 k-points, 5 steps) on 16 vCPUs, summing to 11 min.", "Our DFT code, r²SCAN relaxation in a fixed cell, 2 runs (cell with vacuum): 6 s (40 atoms, 5 k-points, 8 steps) and 7 s (80 atoms, 6 k-points, 7 steps) on one H100 GPU.", "Our DFT code, r²SCAN single point with band energies, 5 runs: from 13 s (40 atoms, 24 k-points, bands at 1 k-point) to 8.2 min (160 atoms, 12 k-points, bands at 14 k-points, cell with vacuum) on 16 vCPUs (AMD EPYC), summing to 16 min.", "Our DFT code, r²SCAN single point with band energies (40 atoms, 10 k-points, bands at 1 k-point): 23 s on 4 vCPUs (Intel Xeon).", "Our DFT code, HSE06 single point with band energies (40 atoms, 10 k-points, bands at 2 k-points): 4.3 min on 32 vCPUs (Intel Xeon).", "Our DFT code, HSE06 single point, 3 runs (40 atoms, cell with vacuum): from 11 min (5 k-points) to 33 min (10 k-points) on 16 vCPUs (AMD EPYC), summing to 58 min.", "Our DFT code, HSE06 single point (80 atoms, 6 k-points, cell with vacuum): 2.0 h on 32 vCPUs (AMD EPYC).", "Together these used 98 vCPU-hours and 13 s of an H100.", "These runs were for 5 cuts of its faces together."]}}